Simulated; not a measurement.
{"formula": "CoFe(PO4)F", "space_group": "Cc", "property": "effective masses", "method": {"name": "r²SCAN+U without spin–orbit coupling or phonons, as the bare bands' conductivity masses, averaged over each edge's carriers at 300 K", "program": "The DFT code and BoltzTraP2 26.3.1"}, "notes": ["A carrier's mass is the harmonic mean over directions.", "The distance to the next band is the least at one k-point, among the states within 0.1 eV of the edge.", "The moments are held in their order, which a real crystal may have lost at 300 K. Another order, even of nearly the same energy, can halve or double a heavy mass.", "Values are capped at 50 mₑ. A heavier mass is only rough, and the interpolation's noise can make it far too light.", "These masses can depend strongly on the U, and with the same U two codes differed by a quarter in one of our tests. Real carriers in such a crystal may hop as small polarons, which are left out.", "Coordinates of k are in the reciprocal axes of the conventional cell.", "The remaining notes are on the crystal's structure and ground state.", "In our tests on oxides, the gap in r²SCAN with a U missed measured ones by 0.5 eV on average, and was about as often too wide as too narrow.", "r²SCAN+U can choose the wrong magnetic order, or give one to a crystal that really has none."], "caution": "Some of these results are doubtful; see the notes after them.", "structure": {"cell": {"a": 13.023, "b": 6.443, "c": 9.833, "beta": 118.68}, "sites": [["Co", "4a", 0, 0.0957, 0], ["Co", "4a", 0.0961, 0.2654, 0.3512], ["Fe", "4a", 0.2131, 0.2796, 0.8613], ["Fe", "4a", 0.3157, 0.1071, 0.2171], ["P", "4a", 0.3281, 0.3999, 0.6644], ["P", "4a", 0.4805, 0.087, 0.0517], ["O", "4a", 0.0202, 0.2222, 0.494], ["O", "4a", 0.0734, 0.4676, 0.7174], ["O", "4a", 0.2319, 0.4563, 0.4997], ["O", "4a", 0.2841, 0.2135, 0.721], ["O", "4a", 0.3497, 0.4215, 0.2792], ["O", "4a", 0.364, 0.1357, 0.0508], ["O", "4a", 0.4414, 0.3451, 0.6609], ["O", "4a", 0.464, 0.0937, 0.4407], ["F", "4a", 0.1291, 0.0799, 0.933], ["F", "4a", 0.1618, 0.1259, 0.2208]], "relaxed_in": "r²SCAN+U (U = 2.3 eV on Co and 2.5 eV on Fe)", "starting_structure": "a calculated one from the Materials Project"}, "values": {"electron_mass_mₑ": "over 50", "electron_masses_by_direction_mₑ": {"along b": "over 50", "at 22° from [101]": "over 50", "at 4° from [10−1]": "over 50"}, "electron_density_of_states_mass_mₑ": 32, "effective_density_of_conduction_states_at_300_K_per_cm3": 4.5e+21, "conduction_bottom_at": "zone-boundary point k = (0.5, 0.5, −0.5)", "distance_to_the_next_conduction_band_of_its_spin_eV": 0.05, "hole_mass_mₑ": "over 50", "hole_masses_by_direction_mₑ": {"at 19° from [101]": "over 50", "along b": "over 50", "along [10−1]": "over 50"}, "hole_density_of_states_mass_mₑ": 33, "effective_density_of_valence_states_at_300_K_per_cm3": 4.8e+21, "valence_top_at": "zone-boundary point k = (0.5, 0.5, 0)", "distance_to_the_next_valence_band_of_its_spin_eV": 0.06}, "ground_state": {"method": "r²SCAN+U", "program": "dft", "energy_above_hull_meV_per_atom": 2, "magnetic_order": "antiferromagnetic"}, "notes_on_the_results": {"notes": ["The conduction band comes within 0.02 eV of its bottom at the zone-boundary point k = (0.5, 0.5, 0) too.", "Electrons, whose edge lies at the zone-boundary point k = (0.5, 0.5, −0.5): 780 mₑ along b, 1800 at 22° from [101] and 3100 at 4° from [10−1], with a harmonic mean of 1400. Their band comes within 0.02 eV of that edge at the zone-boundary point k = (0.5, 0.5, 0), where the gap counts as direct. Their density-of-states mass, with all bands and valleys, is 32.0 mₑ. At the edge's own wavevector, the next band of its spin lies 0.08 eV higher. Among the states within 0.1 eV of the edge, that vertical distance falls to about 0.05 eV.", "Holes, whose edge lies at the zone-boundary point k = (0.5, 0.5, 0): 1100 mₑ at 19° from [101], 1300 along b and 1900 along [10−1], with a harmonic mean of 1400. Their density-of-states mass, with all bands and valleys, is 33.0 mₑ. At the edge's own wavevector, the next band of its spin lies 0.06 eV lower. Among the states within 0.1 eV of the edge, that vertical distance is no smaller.", "HSE06 puts the valence top at zone-boundary point k = (0.5, 0.5, −0.5), so the holes' masses may differ from these."], "on_the_method": {"known_error": "We have no test on magnets or on bands as narrow as its electrons' and holes', whose masses depend strongly on the functional and the U, and whose real carriers often hop as small polarons."}}, "run_times": {"this_property": ["r²SCAN+U single point with band energies, 5 runs (32 atoms, 120 k-points, spin-polarised): from 84 s (bands at 1 k-point) to 6.0 min (bands at 320 k-points) on 16 vCPUs (AMD EPYC), summing to 17 min.", "BoltzTraP2, band interpolation and Boltzmann transport (32 atoms, 8 bands, 98 irreducible k-points): 5 s on 4 vCPUs (AMD EPYC).", "Together these used 4.4 vCPU-hours."]}}